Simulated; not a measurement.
{"formula": "AgZnAlF6", "space_group": "P-31c", "property": "lattice thermal conductivity", "of": {"temperature_K": 600}, "method": {"name": "the phonons' Boltzmann equation with three-phonon, four-phonon and isotope scattering, and wave-like tunnelling between branches, on forces from r²SCAN", "program": "The DFT code, phono3py 4.13 and FourPhonon 1.3, with our own scripts for the force constants", "known_error": "In our tests near 300 K, some in PBEsol, crystals that were too anharmonic for this method or had imaginary modes came out at 0.3 to 4 times the measured value."}, "notes": ["The crystal is taken as perfectly ordered, and any mixing of its elements on one kind of site, as in a solid solution, would usually lower the conductivity, and greatly if their masses differ widely.", "Wavevectors q are in the reciprocal axes of the conventional cell.", "The remaining notes are on the crystal's structure and ground state.", "r²SCAN puts Cu's and Ag's filled d levels too high, so such a compound's gap is typically 1 to 2 eV too narrow, and can close."], "caution": "Some of these results are doubtful; see the notes after them.", "structure": {"cell": {"a": 5.159, "c": 10.248}, "sites": [["Ag", "2b", 0, 0, 0], ["Zn", "2c", "1/3", "2/3", 0.25], ["Al", "2d", "2/3", "1/3", 0.25], ["F", "12i", 0.0313, 0.3894, 0.6501]], "relaxed_in": "r²SCAN", "starting_structure": "a calculated one from the Alexandria database"}, "values": {"conductivity_W_per_m_K": null}, "ground_state": {"method": "r²SCAN", "program": "dft", "energy_above_hull_meV_per_atom": 32, "magnetic_order": "none"}, "notes_on_the_results": {"notes": ["The conductivity isn't settled, since at 600 K the calculated widths of its phonons are on average 10.0% of their frequencies, and we trust this perturbation theory only up to 8%. The fitted force constants give no imaginary phonon.", "The solution itself came to 1.08 W/(m K), as a mean over directions. That and the figures below may be far off, and count as no values. In our tests, crystals that were too anharmonic mostly came out at 0.4 to 0.9 times their measured conductivities, but CuI at 4 times. The force constants were fitted to the forces in 78 randomly displaced supercells, with Born charges found by perturbation theory with r²SCAN.", "By direction, the solution came to 1.30 W/(m K) in the plane of a and b, and 0.65 along c.", "The heat capacity is 2.99 MJ/(m³ K). In displacements as large as classical thermal motion's, the cubic forces are 26% of the harmonic ones. The strongest bonds set that figure, which says little of a loosely held atom. Over all the modes, most of which carry little heat, the phonons' widths are on average 10.0% of their frequencies. Four-phonon collisions make 25% of the scattering of those that carry the heat.", "Half of the heat is carried by phonons below 48 cm⁻¹, and nine tenths below 236, in a spectrum that reaches 656 and whose widest gap runs from 475 to 534. Half is carried by free paths of over 2.8 nm, in modes that hold 1.6% of the heat capacity. Half is carried by phonons that are faster than 2.0 km/s, and half by those that live longer than 1.5 ps. These medians follow whichever modes still carry the heat, so more scattering can raise them. Those figures are of the mean over directions. In the worst one, half of the heat is carried by modes that hold 0.75% of the heat capacity, and the carriers' velocities have a median component that way of 1.3 km/s, and their lifetimes a median of 1.7 ps. In the best, those are 0.94%, 1.5 km/s and 1.5 ps.", "By frequency, in steps of 50 cm⁻¹ from zero, the shares of the heat are 51, 25, 6, 4, 5, 1, 0, 2, 1 and 0%, with 5% above 500. By branch, counted from the lowest at each wavevector, the first 6 carry 13, 20, 17, 13, 7 and 3%, and the other 48 together 27%.", "These are the 8 modes with the largest shares of the heat on this mesh of 405 wavevectors, each with its number of equivalent wavevectors, its frequency, speed and lifetime, and their joint share: branch 3 at q = (1/9, 0, 0), ×6, 43 cm⁻¹, 4.8 km/s, 3.6 ps, 7.2%; branch 2 at q = (1/9, 0, 1/5), ×12, 23 cm⁻¹, 2.4 km/s, 5.9 ps, 4.9%; branch 4 at q = (1/9, 0, 1/5), ×12, 47 cm⁻¹, 4.4 km/s, 1.8 ps, 4.7%; branch 1 at q = (1/9, 0, 1/5), ×12, 20 cm⁻¹, 2.0 km/s, 6.9 ps, 3.7%; branch 2 at q = (1/9, 0, 0), ×6, 21 cm⁻¹, 2.5 km/s, 5.2 ps, 2.8%; branch 5 at q = (1/9, 0, 2/5), ×12, 57 cm⁻¹, 3.5 km/s, 1.7 ps, 2.3%; branch 3 at q = (0, 0, 1/5), ×2, 22 cm⁻¹, 3.3 km/s, 8.1 ps, 2.1%; branch 1 at q = (1/9, 0, 2/5), ×12, 28 cm⁻¹, 1.8 km/s, 4.3 ps, 1.5%. The modes nearest Γ also stand for the longer waves that the mesh misses, so their shares, and those of the lowest frequencies, depend on the mesh. The four-phonon rates are sampled at random, so the lifetime and share of a mode that is scattered mostly that way can be far off.", "It would be 21% higher without four-phonon scattering, the same with one isotope of each element, and the same by relaxation times. Tunnelling between modes gives 47% of it, or 0.50 W/(m K), which is left out of the shares of the heat above. Our own correction for the longest sound waves, which phono3py's mesh samples poorly, gives 6% of the conductivity. In grains of 100 nm, whose walls scatter every phonon, it is 1.05 W/(m K), or 97% as much. That includes 0.50 W/(m K) of tunnelling, which was calculated again with the walls' scattering added to the modes' widths. Of the heat in those grains, tunnelling aside, half is carried below 52 cm⁻¹ and nine tenths below 240, and the lowest three branches carry 48%. With tunnelling, the conductivity within such a grain is 1.26 W/(m K) along a, 1.26 along b and 0.62 along c. Tunnelling isn't calculated again for the mean values without four-phonon scattering and with one isotope of each element, but is held at 0.50 W/(m K).", "By the fitted force constants, the lowest optical mode at Γ is 51 cm⁻¹, moving the atoms mostly perpendicular to c, with 56% of its kinetic energy on F, 32% on Zn and 12% on Al; and the lowest mode of the waves that double the cell, at A, is 31 cm⁻¹, moving the atoms mostly perpendicular to c, with 39% of its kinetic energy on F, 30% on Ag and 22% on Zn. Under 40 cm⁻¹ the fit can be off by tens of cm⁻¹, and can hide a weak instability. A mode can be low because its atoms are heavy, so these shares needn't show which atom is held most loosely.", "At 600 K its phonons are strongly damped. Heat then also shifts their frequencies, which is left out, and can change the value by a third or more.", "A separate calculation of its harmonic spectrum, by frozen waves, found no imaginary mode at its own wavevectors."]}, "run_times": {"this_property": ["Drawing of randomly displaced supercells: 2 s on 4 vCPUs (Intel Xeon).", "r²SCAN single point, 76 runs: from 8 s (54 atoms, 2×2×2 k-mesh) to 19 s (90 atoms, 6 k-points) on 16 vCPUs, summing to 16 min.", "r²SCAN single point, 6 runs (54 atoms, 6 k-points): 17 to 19 s each on 4 vCPUs (AMD EPYC), summing to 1.8 min.", "r²SCAN DFPT permittivity and Born charges with their ground state (18 atoms, 48 k-points, further k-points of its own for the field's response): 20 s on 16 vCPUs (AMD EPYC).", "phono3py and FourPhonon, phonon Boltzmann transport with three-phonon scattering and randomly sampled four-phonon processes, after a fit of force constants to given forces (18 atoms, 405 three-phonon q-points): 3.6 min on 16 vCPUs (AMD EPYC).", "Together these used 5.4 vCPU-hours."]}}